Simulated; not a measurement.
{"formula": "Cs2CdSn3Se8", "space_group": "P2_12_12_1", "property": "a calculation that gave no result", "of": "the gap and the moments in HISS, a hybrid with two range separations", "method": {"name": "a middle-range hybrid, starting from the crystal as relaxed in r²SCAN+rVV10", "program": "dft", "in_general": "HISS has exact exchange only at middle range (Lucero et al., 2012). Spin–orbit coupling and zero-point motion are left out. Allowing for those, in our tests it usually beat HSE06 in main-group semiconductors above 1.5 eV (tetrahedral ones mostly within 0.3), copper and silver halides, and wide-gap ionic crystals, though there it stays too narrow. Narrower gaps were too wide, and transition-metal oxides' by up to 3 eV. The DFT code gives the levels and the moments, and our own scripts find the band edges among them."}, "notes": ["Its times may leave out other runs that it had begun."], "structure": {"cell": {"a": 7.962, "b": 12.67, "c": 18.559}, "sites": [["Cs", "4a", 0.2442, 0.1844, 0.1565], ["Cs", "4a", 0.249, 0.8787, 0.0499], ["Cd", "4a", 0.0169, 0.9978, 0.3461], ["Sn", "4a", 0.0077, 0.479, 0.6535], ["Sn", "4a", 0.2341, 0.4258, 0.9847], ["Sn", "4a", 0.2393, 0.4433, 0.3231], ["Se", "4a", 0.0088, 0.1163, 0.9499], ["Se", "4a", 0.0151, 0.107, 0.7376], ["Se", "4a", 0.0253, 0.8751, 0.2298], ["Se", "4a", 0.0337, 0.8682, 0.4587], ["Se", "4a", 0.2358, 0.6323, 0.1588], ["Se", "4a", 0.2352, 0.6239, 0.9542], ["Se", "4a", 0.2411, 0.8596, 0.8506], ["Se", "4a", 0.2411, 0.6418, 0.3546]], "relaxed_in": "r²SCAN+rVV10", "starting_structure": "a measured one from the Crystallography Open Database"}, "notes_on_the_results": {"notes": ["The run of HISS didn't finish."]}, "run_times": {"this_calculation": ["HISS single point with band energies, unfinished (56 atoms, 4 k-points, bands at 1 k-point): 10 h on 32 vCPUs (AMD EPYC)."]}}